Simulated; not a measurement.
{"formula": "Mo3Al2C", "space_group": "P4_132", "property": "dilute substitutional solute", "of": {"solute": "Si"}, "method": {"name": "r²SCAN supercell, relaxed in a fixed cell and corrected for its strain", "program": "dft", "known_error": "In pure non-magnetic metals, plain r²SCAN missed 22 measured heats of solution by 0.13 eV on average and up to 0.5, 32 changes of volume by 0.6 Å³ and up to 3.8, with transition metals' the worst, and 18 bindings with a vacancy by 0.07 eV and up to 0.2, and all three heats at saturation were 0.3 to 0.7 eV too high; no compound was checked."}, "notes": ["One atom of Si took the place of one of Al or C or Mo in a supercell of 48 atoms that repeats every 9.7 Å, and the atoms were relaxed in the fixed cell. Each of three unlike sites was calculated."], "structure": {"cell": {"a": 6.853}, "sites": [["Mo", "12d", 0.125, 0.2015, 0.4515], ["Al", "8c", 0.0668, 0.0668, 0.0668], ["C", "4a", 0.375, 0.375, 0.375]], "relaxed_in": "r²SCAN", "starting_structure": "a calculated one from the Materials Project"}, "values": {"replaces": "Al", "heat_of_solution_from_its_element_eV": -0.22, "chemical_potential_of_the_replaced_atom_for_that_heat_from_its_element_eV": -0.44, "heat_of_solution_at_saturation_eV": 0.57, "change_of_volume_Å3_per_solute_atom": -1.9}, "ground_state": {"method": "r²SCAN", "program": "dft", "energy_above_hull_meV_per_atom": 61, "magnetic_order": "none"}, "notes_on_the_results": {"notes": ["Its heat of solution on Al is −0.22 eV, counted from Si (space group Fd-3m), so dissolving it gives off heat. By these energies the host lies above a mixture of other phases, and so can't grow in equilibrium. The conditions that those would set stand in for its growth, with a chemical potential, counted from the element at 0 K, of −0.44 eV for Al. The heat would be 0.94 eV on C and 1.36 eV on Mo. At saturation the heat on Al is 0.57 eV, with chemical potentials, counted from the elements at 0 K, of −0.79 eV for Si and −0.44 eV for Al, in equilibrium with solid Mo₃Al from the Materials Project and solid Mo₆AlSi from the Materials Project. The higher the heat at saturation, the less dissolves. The host lies 61 meV per atom above its competing phases of other formulas, and is taken as level with them for the chemical potentials, which is a convention: setting them by the host and some of those phases could move a heat by many times that much.", "With the Si on Al, relaxing moves the nearest atoms: 3 Al by under 0.01 Å; 9 Mo by 0.04 to 0.15 Å inwards. The Si ends 0.03 Å off the site, and as nearest neighbours has 3 Al at 2.54 Å and 9 Mo at 2.76 Å. By the cell's stress and the host's bulk modulus, each atom of Si would shrink the crystal by 1.9 Å³, or 14% of a mean atom's volume. The solute is set against the supercell relaxed without it, which lies 0.06 eV under the undistorted crystal. This state has no moments, and no run started with one on the solute.", "On C the Si would change the volume by +15.4 Å³, and has 6 Mo at 2.38 Å. On Mo it would change the volume by −2.2 Å³, and has 2 C at 2.06 Å.", "No site between the atoms was calculated. Each cell was relaxed again after the Si had been pushed 0.3 Å off its place, so that no symmetry could hold it. That gained no more than 0.02 eV. A lower form may still have been missed. Zero-point motion and the entropy of vibrations are left out."]}, "run_times": {"this_property": ["Choice of a supercell: 2 s on 16 vCPUs (AMD EPYC).", "r²SCAN single point (24 atoms, 432 k-points): 35 s on 4 vCPUs (Intel Xeon 6975P-C).", "r²SCAN single point, 10 runs: from 13 s (24 atoms, 432 k-points) to 93 s (48 atoms, 6×6×6 k-mesh) on 16 vCPUs (AMD EPYC), summing to 7.3 min.", "r²SCAN relaxation in a fixed cell, 9 runs (48 atoms, 3×3×3 k-mesh): from 16 s (5 steps) to 58 s (9 steps) on 16 vCPUs (AMD EPYC), summing to 5.2 min.", "Together these used 3.4 vCPU-hours.", "Its runs, timed or not, include those on the perfect crystal, but not any shared ones behind its elements' energies and its competing phases."]}}